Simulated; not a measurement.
{"formula": "Sr4Mn3O8Cl2", "space_group": "I4/mmm", "property": "electric field gradients and quadrupole couplings", "method": {"name": "r²SCAN+U (U = 1.7 eV on Mn)", "program": "dft", "known_error": "In our tests on 74 crystals, none a known magnet or with a U, 83 quadrupole couplings lay typically 10% from the measured ones, but small ones can be far off, and in four salts with nearly degenerate d orbitals Fe's Mössbauer splittings were mostly 1.6 to 3 times too large."}, "notes": ["The gradients are for atoms at rest. Vzz is the tensor's principal value of largest size. A coupling is the size of eQVzz/h, for the isotope's tabulated quadrupole moment Q (Stone, IAEA, INDC(NDS)-0833, 2021). A site's number counts its element's sites in the structure's order.", "The gradients are those of the magnetic state, whose order, uneven filling of the orbitals or slight distortion can give a site a gradient or an asymmetry that the structure's symmetry forbids. Where it makes a site's atoms differ, the largest is given. An NQR line leaves out the hyperfine field of that order, which would split it.", "The remaining notes are on the crystal's structure and ground state.", "In our tests on oxides, the gap in r²SCAN with a U missed measured ones by 0.5 eV on average, and was about as often too wide as too narrow.", "r²SCAN+U can choose the wrong magnetic order, or give one to a crystal that really has none."], "caution": "The crystal's structure or ground state is in some doubt; see the notes after the results.", "structure": {"cell": {"a": 3.834, "c": 32.797}, "sites": [["Sr", "4e", 0, 0, 0.323], ["Sr", "4e", 0, 0, 0.4427], ["Mn", "2a", 0, 0, 0], ["Mn", "4e", 0, 0, 0.1189], ["O", "4c", 0, 0.5, 0], ["O", "4e", 0, 0, 0.0585], ["O", "8g", 0, 0.5, 0.127], ["Cl", "4e", 0, 0, 0.2146]], "relaxed_in": "r²SCAN+U (U = 1.7 eV on Mn)", "starting_structure": "a calculated one from the Materials Project"}, "values": {"sites": {"Sr1": {"Vzz_1e21_V_per_m2": -0.76, "asymmetry": 0.0, "isotope": "87Sr", "quadrupole_coupling_size_MHz": 5.62, "highest_NQR_line_MHz": 0.936}, "Sr2": {"Vzz_1e21_V_per_m2": 2.52, "asymmetry": 0.0, "isotope": "87Sr", "quadrupole_coupling_size_MHz": 18.6, "highest_NQR_line_MHz": 3.1}, "Mn1": {"Vzz_1e21_V_per_m2": -4.96, "asymmetry": 0.0, "isotope": "55Mn", "quadrupole_coupling_size_MHz": 39.6, "highest_NQR_line_MHz": 11.9}, "Mn2": {"Vzz_1e21_V_per_m2": -4.24, "asymmetry": 0.0, "isotope": "55Mn", "quadrupole_coupling_size_MHz": 33.9, "highest_NQR_line_MHz": 10.2}, "O1": {"Vzz_1e21_V_per_m2": 11.8, "asymmetry": 0.03, "isotope": "17O", "quadrupole_coupling_size_MHz": 7.3, "highest_NQR_line_MHz": 2.19}, "O2": {"Vzz_1e21_V_per_m2": 9.02, "asymmetry": 0.0, "isotope": "17O", "quadrupole_coupling_size_MHz": 5.58, "highest_NQR_line_MHz": 1.67}, "O3": {"Vzz_1e21_V_per_m2": 8.63, "asymmetry": 0.61, "isotope": "17O", "quadrupole_coupling_size_MHz": 5.34, "highest_NQR_line_MHz": 1.51}, "Cl": {"Vzz_1e21_V_per_m2": 0.37, "asymmetry": 0.0, "Vzz_axis": "along c (towards a neighbouring Mn)", "isotope": "35Cl", "quadrupole_coupling_size_MHz": 0.727, "highest_NQR_line_MHz": 0.363}}}, "ground_state": {"method": "r²SCAN+U", "program": "dft", "energy_above_hull_meV_per_atom": 0, "magnetic_order": "antiferromagnetic"}, "notes_on_the_results": {"notes": ["By Löwdin's projections, Cl's p orbital along the axis of Vzz holds 1.82 electrons, and the two across it 1.81 each on average. These counts move charge from anions to cations, so they compare only between sites with like neighbours, and to about 0.03 electron. In our tests an imbalance of under 0.2 electron followed the gradient poorly.", "The remaining notes are on the crystal's structure and ground state.", "The electrons with a U may settle in several states, and this is the lowest that a search found in this cell."]}, "run_times": {"this_property": ["r²SCAN+U single point with electric field gradients (34 atoms, 96 k-points, spin-polarised): 28 s on 16 vCPUs (AMD EPYC).", "r²SCAN+U single point (34 atoms, 96 k-points, spin-polarised): 38 s on 16 vCPUs (AMD EPYC).", "Together these used 18 vCPU-minutes."]}}